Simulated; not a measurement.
{"formula": "CaLaMgNbO6", "space_group": "Cm", "property": "spontaneous polarisation and its reversal", "method": {"name": "r²SCAN, with a search for a non-polar structure from which the Berry phase could be followed, at 0 K", "program": "The DFT code, with our own scripts for that search", "known_error": "The search can miss a real ferroelectric, as in our tests it did NaNO₂, which reverses by turning its groups."}, "notes": ["The remaining notes are on the crystal's structure and ground state.", "In a wide-gap oxide of Ti, V, Nb, Ta, Mo or W, the gap in r²SCAN is typically 0 to 15% below the measured edge of absorption, by our tests."], "values": {"spontaneous_polarisation_μC_per_cm2": null, "switching_barrier_upper_bound_meV_per_atom": null, "polar_well_depth_upper_bound_meV_per_atom": null, "ideal_switching_field_upper_bound_MV_per_cm": null}, "structure": {"cell": {"a": 9.667, "b": 5.579, "c": 5.591, "beta": 125.25}, "sites": [["Ca", "2a", 0, 0, 0], ["La", "2a", 0.4983, 0, 0.4675], ["Mg", "2a", 0.7498, 0, 0.2305], ["Nb", "2a", 0.248, 0, 0.7293], ["O", "2a", 0.0082, 0, 0.5885], ["O", "2a", 0.4931, 0, 0.8812], ["O", "4b", 0.1979, 0.2443, 0.4315], ["O", "4b", 0.3032, 0.2488, 0.0255]], "relaxed_in": "r²SCAN", "starting_structure": "a calculated one from the Alexandria database"}, "ground_state": {"method": "r²SCAN", "program": "dft", "energy_above_hull_meV_per_atom": 6, "magnetic_order": "none"}, "notes_on_the_results": {"notes": ["No polarisation is given. It would be the change from a non-polar structure that lies halfway between the crystal and a copy with its whole polarisation reversed. No such structure was found in the crystal's own cell that the atoms could reach by moving directly, without colliding. A non-polar structure that leads to no such copy may still lie nearby. Each atom is taken straight to a nearby place of its kind in the reversed copy, so routes on which a group turns far, and most on which layers slide, aren't tried."]}}